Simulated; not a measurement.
{"formula": "Nb2Pt3", "space_group": "Immm", "property": "surface energy and work function", "of": {"face": "(0 1 1)", "terminations": ["Pt, with Pt at 0.76 Å and Nb at 1.52 Å beneath it as cut", "Pt, with Nb at 0.76 Å beneath it as cut"]}, "method": {"name": "r²SCAN on a slab", "program": "dft", "known_error": "In our r²SCAN tests, work functions were 0.2 eV too low on average and up to 0.7 (37 faces of 16 crystals), and five elements' mean surface energies within 21% of measurement; compounds' are untested."}, "notes": ["The surface stress is rough: in our test on one face of a metal, it went from 0.8 to 1.9 N/m with the mesh and the thickness.", "The cut breaks 38.5 Nb–Pt (2.77 to 2.88 Å) and 14.5 Pt–Pt (2.82 to 2.87 Å) bonds per nm², for the two new faces together.", "The slab's two sides differ, so its energy and stress are their means, and any pair of numbers is in the order of the terminations.", "The slab is bare and stoichiometric. A learned potential (PET-OMat) chose its cut and starting positions, from which r²SCAN relaxed it, with its middle held. A reconstruction may have been missed, and no other thickness was tried.", "The values leave out spin–orbit coupling."], "structure": {"cell": {"a": 2.797, "b": 4.018, "c": 14.283}, "sites": [["Nb", "4i", 0, 0, 0.3934], ["Pt", "2a", 0, 0, 0], ["Pt", "4i", 0, 0, 0.1977]], "relaxed_in": "r²SCAN", "starting_structure": "a calculated one from the Alexandria database", "slab": {"atoms": 20, "thickness_A": 15.5, "surface_cell": {"a": 2.8, "b": 7.55, "gamma": 79.3}}}, "values": {"mean_surface_energy_J_per_m2": 2.69, "work_function_eV": [4.83, 4.86], "mean_tensile_surface_stress_averaged_over_directions_N_per_m": 2.9, "outer_atoms_move_out_from_slab_middle_A": [{"Pt": -0.25}, {"Pt": -0.02}]}, "ground_state": {"method": "r²SCAN", "program": "dft", "energy_above_hull_meV_per_atom": 21, "magnetic_order": "none"}, "notes_on_the_results": {"notes": ["Another cut of this face gives 2.68 J/m²."]}, "run_times": {"this_property": ["The learned potential PET-OMat, first guess at the structure, which DFT may not use (5 atoms): 13 s on 4 vCPUs (AMD EPYC).", "The learned potential PET-OMat, screening and relaxations of candidate slabs, 3 runs (at most 112 atoms): from 19 s (1 face) to 64 s (13 faces) on 16 vCPUs (Intel Xeon), summing to 1.9 min.", "r²SCAN relaxation in a fixed cell (30 atoms, 64 k-points, cell with vacuum, 5 steps): 4 s on one H100 GPU.", "r²SCAN relaxation in a fixed cell (10 atoms, 117 k-points, cell with vacuum, 5 steps): 31 s on 4 vCPUs (Intel Xeon Platinum 8488C).", "r²SCAN relaxation in a fixed cell, 2 runs (cell with vacuum, 5 steps): 45 s (20 atoms, 65 k-points) and 48 s (40 atoms, 39 k-points) on 16 vCPUs (AMD EPYC).", "r²SCAN single point, 5 runs: from 23 s (10 atoms, 280 k-points, cell with vacuum) to 3.5 min (30 atoms, 144 k-points, cell with vacuum) on 4 vCPUs, summing to 7.4 min.", "r²SCAN single point, 3 runs: from 32 s (10 atoms, 1,360 k-points) to 85 s (20 atoms, 160 k-points, cell with vacuum) on 16 vCPUs, summing to 2.8 min.", "Together these used 2.2 vCPU-hours and 4 s of an H100.", "These runs were for 4 cuts of its faces together."]}}